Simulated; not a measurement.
{"material": "amorphous Sc₄₉Zr₃₀Hf₂₁ oxide", "nominal_atomic_percent": {"Hf": 7.62, "O": 63.7, "Sc": 17.79, "Zr": 10.89}, "how_its_cells_were_made": "The learned potential PET-MAD-S 1.6 cooled 6 melts of about 101 atoms (starting temperature 3800 to 4400 K) at 83 to 860 K/ps, with its pressure corrected to DFT's, to 45% of their starting temperature, and then to 300 K in a few ps. VASP, in r²SCAN+rVV10 without spin, then relaxed each glass's atoms and volume at 0 K. Springs kept the hot anions from pairing. So fast a quench leaves more disorder than a real glass has, and the composition may really crystallise or unmix.", "cell": "Number 2 of 6. One cell's values scatter about the glass's.", "atoms_in_the_cell": {"Hf": 7, "O": 63, "Sc": 18, "Zr": 11}, "structure": {"method": "A learned potential's quench, last relaxed in r²SCAN+rVV10 by our DFT code.", "cubic_cell_side_angstrom": 10.641, "positions_angstrom": {"Hf": [[5.31, 10.26, 4.26], [1.67, 0.24, 9.8], [5.12, 7.61, 6.63], [7.66, 7.29, 4.25], [9.03, 4.86, 6.42], [5.64, 5.1, 1.35], [2.43, 3.16, 0.68]], "O": [[2.09, 1.43, 8.19], [10.63, 4.53, 5.12], [1.45, 9.89, 3.34], [2.64, 4.6, 4.21], [9.95, 2.77, 2.38], [4.1, 6.07, 0.45], [9.71, 10.24, 6.56], [5.71, 3.78, 9.44], [2.45, 8.02, 1.31], [7.85, 10.32, 9.23], [3.16, 1.1, 0.37], [2.56, 4.56, 7.11], [7.77, 4.23, 4.96], [2.86, 9.47, 9.09], [4.87, 6.65, 8.35], [7.3, 0.98, 6.72], [5.68, 8.8, 9.35], [4.43, 3.35, 1.28], [0.86, 4.21, 9.88], [7.06, 8.31, 7.21], [9.22, 5.2, 10.39], [1.45, 7.06, 3.58], [7.14, 6.21, 2.61], [5.27, 3.39, 3.95], [3.96, 8.99, 3.74], [7.1, 9.2, 4.6], [4.67, 5.91, 2.94], [10.46, 2.28, 7.07], [7.13, 3.63, 1.54], [2.1, 6.84, 9.34], [4.76, 9.57, 6.35], [0.77, 1.96, 0.31], [4.25, 0.89, 2.97], [8.9, 6.78, 5.66], [3.43, 6.88, 5.72], [9.5, 7.83, 8.79], [4.9, 0.92, 8.28], [9.09, 8.26, 3.04], [10.44, 0.08, 9.1], [8.8, 2.58, 9.71], [0.05, 5.23, 7.64], [7.95, 3.34, 7.37], [7.85, 5.78, 8.0], [9.63, 5.22, 2.49], [10.4, 7.48, 0.59], [0.83, 7.64, 6.18], [7.86, 8.32, 0.33], [6.88, 5.97, 10.56], [10.06, 0.79, 4.06], [9.17, 10.63, 1.57], [4.61, 9.17, 0.9], [3.17, 3.39, 9.4], [6.14, 1.21, 0.36], [6.5, 10.41, 2.49], [1.88, 2.4, 2.69], [1.96, 10.08, 6.16], [1.67, 4.83, 1.59], [4.83, 1.29, 5.44], [0.92, 10.0, 0.85], [2.27, 1.94, 5.64], [6.04, 6.58, 5.25], [7.38, 1.75, 3.83], [5.21, 4.04, 6.56]], "Sc": [[9.74, 8.3, 6.83], [1.53, 5.77, 5.82], [4.29, 4.69, 8.25], [0.39, 0.96, 2.19], [0.69, 4.14, 3.28], [8.31, 3.7, 3.13], [6.4, 10.23, 7.82], [9.53, 9.52, 10.39], [2.23, 8.54, 4.9], [0.55, 8.39, 2.26], [9.96, 3.38, 0.41], [3.4, 2.47, 4.07], [3.18, 10.01, 1.96], [5.92, 1.96, 2.21], [6.42, 9.88, 0.43], [4.58, 5.13, 4.81], [8.94, 1.2, 8.11], [4.75, 2.0, 9.92]], "Zr": [[7.62, 4.2, 9.26], [0.46, 0.81, 5.77], [3.45, 0.62, 6.87], [8.38, 10.44, 3.37], [1.34, 3.38, 8.08], [2.86, 6.3, 2.25], [3.79, 7.93, 10.04], [7.32, 7.49, 9.07], [8.65, 6.53, 1.26], [6.55, 2.67, 5.75], [0.3, 6.28, 9.48]]}}, "density": {"method": "The volume that VASP's r²SCAN+rVV10 gave after the learned potential's quench.", "known_error": "It was 4% from the measured density (root mean square) in 45 oxide glasses and dense films.", "g_per_cm3": 5.61}, "thermal_conductivity": {"method": "Calculated by the harmonic theory of Allen and Feldman, in r²SCAN+rVV10 without spin, by our plane-wave PAW DFT code. That relaxed the cell's atoms again at its volume, to 0.003 eV/Å, and found its force constants by perturbation theory, at 500 eV and Γ. They were interpolated to 4×4×4 wavevectors, with the long-ranged forces of the Born charges. A mode's diffusivity sums its couplings to the others by the heat flux, and we gave that sum's delta function a Gaussian's standard deviation of 1.2 meV, which is four spacings of the lower half of the modes. The modes have Bose–Einstein statistics, and the structure is frozen at every temperature. Anharmonicity, the long free paths of sound waves, any electrons' heat and a film's interfaces are left out.", "known_error": "It usually reads low, and it failed its check on films. For about 55 bulk oxide glasses at room temperature, it gave a median 0.8 of the measured value, and 0.65 to 1.1 for eight in ten. About a quarter of those were measured as diffusivities, which we multiplied by our own heat capacities. For 19 oxide and nitride films the median was 0.8 too, but that range was 0.5 to 1.6, and it predicted the changes between one laboratory's films no better than assuming none. In–Zn and In–Ga–Zn oxides read 0.45 to 0.75, and no oxide of Hf or Zr could be checked. Other temperatures are nearly unchecked, and the cold values can be much lower still, as Si₃N₄'s was at 100 K.", "at_300_k_w_per_m_k": 1.03, "along_x_y_and_z_at_300_k_w_per_m_k": [1.12, 1.01, 0.973], "by_temperature_w_per_m_k": {"100 K": 0.481, "150 K": 0.696, "200 K": 0.851, "250 K": 0.958, "300 K": 1.03, "400 K": 1.12, "500 K": 1.17, "600 K": 1.2}}, "dielectric_response": {"method": "Perturbation theory in r²SCAN+rVV10 by our DFT code, on a shifted 2×2×2 mesh, with the ions' part from the harmonic modes at Γ. One soft mode can dominate that part in a cell.", "known_error": "These weren't themselves checked against measurements. In 356 oxide cells both constants were a median 2% above those of a method in VASP, whose static constant erred by about 25% against measured oxides. That one was 1.6 to 1.8 times too high for five of nine films with much La or Zr, and only 0.4 to 0.6 of the four highest measured constants, those of Nb₂O₅, SrTa₂O₆, LaLuO₃ and a bismuth borate.", "electronic_dielectric_constant": 4.49, "static_dielectric_constant": 38.1, "mean_born_charges_e": {"Hf": 4.95, "O": -2.52, "Sc": 3.81, "Zr": 5.02}}, "notes_on_the_results": {"remarks": ["1 of the 6 melts showed Bragg peaks at first, and ended amorphous only when cooled again, faster."]}, "run_times": ["r²SCAN+rVV10 relaxation, perturbation theory with a field and Allen–Feldman sums in our DFT code (99 atoms): 608 s on 16 vCPUs (AMD EPYC)."]}